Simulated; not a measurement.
{"formula": "TiPd", "space_group": "Pmma", "property": "magnetic ground state among collinear orders", "method": {"name": "r²SCAN", "program": "dft", "known_error": "On metals with no moment on V to Ni or in an f shell in our tests, it told rightly whether a magnet has a net moment or is an antiferromagnet in 4 of 7, gave moments to 7 of 18 that have no magnetic order, and made weak magnets' moments several times too large."}, "notes": ["The moments are spins alone, and a site's is that within a sphere whose radius is about 0.4 of its atom's shortest bond.", "A real form can lie above another if it is made at high pressure or temperature. DFT can also misrank two forms, as r²SCAN puts rutile above anatase, and hcp Co above bcc."], "caution": "Some of these results are doubtful; see the notes after them.", "values": {"magnetic_order": "antiferromagnetic", "kind_of_order_is_decided_in_this_method": false, "net_moment_μB_per_formula_unit": 0.0, "site_moments_μB": {"Ti": [0.7, -0.7]}, "list_of_orders_from_another_structure_or_filling": [{"order": "parallel spins", "energy_meV_per_magnetic_atom": 0}, {"order": "no moments", "energy_meV_per_magnetic_atom": 7.4}, {"order": "spins opposed in 1/3 of the Ti–Ti pairs at 3.16 Å and 2/3 at 4.47 Å (0.4 μB on Ti)", "energy_meV_per_magnetic_atom": 9.6}, {"order": "the ground state's order (spins opposed in 1/3 of the Ti–Ti pairs at 3.16 Å and half at 4.47 Å)", "energy_meV_per_magnetic_atom": 11.6}]}, "structure": {"cell": {"a": 4.505, "b": 2.838, "c": 4.86}, "sites": [["Ti", "2e", 0.25, 0, 0.193], ["Pd", "2f", 0.25, 0.5, 0.6823]], "relaxed_in": "r²SCAN", "starting_structure": "a calculated one from the Materials Project"}, "ground_state": {"method": "r²SCAN", "program": "dft", "energy_above_hull_meV_per_atom": 6}, "notes_on_the_results": {"notes": ["By their coarse meshes of k-points, the list's energies can be several meV off.", "The runs in the list of orders had another structure, spin state or filling of the orbitals than the ground state, so their energies don't measure the coupling of its spins.", "The crystal's relaxation began in space group Pm-3m with 2 atoms in the primitive cell, and didn't keep that symmetry.", "The crystal lies 6 meV per atom above another structure of this formula, one built by analogy in space group P31m.", "The magnetic order is undecided, since the lowest states are too close to rank with confidence. One of them has a net moment of 1.0 μB per formula unit, and the values are for another. Spins are parallel out to 2.93 Å, and opposed in all of the Ti–Ti pairs at 3.74 Å and in none at 4.08 Å. The spins form (001) layers 1.9 to 3.0 Å apart, two up and two down. In the usual cubic axes of the undistorted crystal, they are (110) layers. DFT often gives a metal weak moments that the real one lacks, so this one's may not be real.", "This is the lowest state found from seven collinear starts. The list's distances and energies, per Ti, are from rougher runs with fewer k-points, on the structure to which parallel spins first relaxed. With the two compared states relaxed and with the full k-points, this state lies 1.7 meV per Ti below parallel spins. The list leaves out further states, from +13.1 up.", "This order ends lower than in the list, after a relaxation that strains the crystal by up to 10.8% and shifts atoms by up to 0.30 Å.", "Parallel spins gain 182 meV per Ti by a distortion that changes the crystal's symmetry, to which an opposed order led, and the comparison allows for that."]}}